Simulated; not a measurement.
{"formula": "Li3Sr2US6", "space_group": "C2/m", "property": "band gap", "method": {"name": "HSE06, without phonons or spin–orbit coupling", "program": "dft", "known_error": "We have no test on such magnets, and in our tests on four magnetic dioxides of actinides HSE06 missed the measured gap by 0.3 eV on average."}, "notes": ["Whether the gap is direct is judged in the zone of the magnetic cell, which is twice as large as the crystal's primitive cell and folds its bands.", "Spin–orbit coupling, which is left out, splits a partly filled f shell, and may change this gap markedly.", "The remaining notes are on the crystal's structure and ground state.", "A partly filled 5f shell has several states in r²SCAN, and a calculation can end in one that is up to 0.1 eV per atom above the lowest, with another gap and another ranking of the magnetic orders.", "The ground state's moments on uranium are the spins alone, without the orbital moments that spin–orbit coupling brings. The real moments on uranium, and their order, may be quite different, or they may vanish.", "r²SCAN puts the filled 5f levels of uranium too high and the empty ones too low, so the real gap may be much wider than r²SCAN's.", "r²SCAN can choose the wrong magnetic order, or give one to a crystal that really has none."], "values": {"band_gap_eV": 2.88, "gap_type": "direct", "least_direct_gap_eV": 2.88, "band_gap_with_spin_orbit_eV": null}, "structure": {"cell": {"a": 7.02, "b": 12.713, "c": 6.521, "beta": 108.83}, "sites": [["Li", "2a", 0, 0, 0], ["Li", "4g", 0, 0.3768, 0], ["Sr", "4h", 0, 0.1717, 0.5], ["U", "2d", 0, 0.5, 0.5], ["S", "4i", 0.2623, 0, 0.7418], ["S", "8j", 0.2222, 0.3542, 0.7543]], "relaxed_in": "r²SCAN", "starting_structure": "a calculated one from the Alexandria database"}, "ground_state": {"method": "r²SCAN", "program": "dft", "energy_above_hull_meV_per_atom": 16, "band_gap_eV": 1.53, "band_gap_with_spin_orbit_eV": 1.3, "magnetic_order": "antiferromagnetic"}, "notes_on_the_results": {"notes": ["HSE06 with spin–orbit coupling isn't set up here for magnets. The change that the coupling makes in r²SCAN would leave a gap of 2.64 eV, but what it does to this partly filled shell there needn't hold in HSE06."]}, "run_times": {"this_property": ["HSE06 single point with band energies, 2 runs (24 atoms, 12 k-points, bands at 4 k-points, spin-polarised): 8.6 to 10 min each on 16 vCPUs (Intel Xeon).", "PBEsol+U single point, 2 runs (24 atoms, 9 k-points, spin-polarised): 18 to 32 s each on 4 vCPUs (Intel Xeon).", "PBEsol+U search for the lowest filling of the orbitals (24 atoms, 9 k-points, spin-polarised, light settings): 29 s on 4 vCPUs (Intel Xeon).", "Together these used 5.1 vCPU-hours."]}}